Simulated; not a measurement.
{"formula": "La6CuIn2", "space_group": "P-62m", "property": "electric field gradients and quadrupole couplings", "method": {"name": "r²SCAN", "program": "dft", "known_error": "These runs use the DFT code's usual PAW data, as the ground state did."}, "notes": ["The gradients are for atoms at rest. Vzz is the tensor's principal value of largest size. A coupling is the size of eQVzz/h, for the isotope's tabulated quadrupole moment Q (Stone, IAEA, INDC(NDS)-0833, 2021). A site's number counts its element's sites in the structure's order.", "Spin–orbit coupling is left out, which can move the gradients at and beside In. In our tests it moved some heavy elements' by next to nothing, and Bi's in Bi₂Se₃ by over half.", "The remaining notes are on the crystal's structure and ground state.", "r²SCAN can give a metal moments that are too large, or that the real one lacks, and can choose the wrong order."], "caution": "Some of these results are doubtful; see the notes after them.", "values": {"sites": {"La1": {"Vzz_1e21_V_per_m2": 12.5, "asymmetry": 0.15, "isotope": "139La", "quadrupole_coupling_size_MHz": 62.4, "highest_NQR_line_MHz": 13.3}, "La2": {"Vzz_1e21_V_per_m2": 9.51, "asymmetry": 0.45, "isotope": "139La", "quadrupole_coupling_size_MHz": 47.4, "highest_NQR_line_MHz": 9.93}, "Cu": {"Vzz_1e21_V_per_m2": 5.57, "asymmetry": 0.01, "Vzz_axis": "along c", "isotope": "63Cu", "quadrupole_coupling_size_MHz": 29.6, "highest_NQR_line_MHz": 14.8}, "In": {"Vzz_1e21_V_per_m2": 15.3, "asymmetry": 0.1, "isotope": "115In", "quadrupole_coupling_size_MHz": 286, "highest_NQR_line_MHz": 47.7}}}, "structure": {"cell": {"a": 9.199, "c": 3.935}, "sites": [["La", "3f", 0.4041, 0, 0], ["La", "3g", 0.7549, 0, 0.5], ["Cu", "1a", 0, 0, 0], ["In", "2d", "1/3", "2/3", 0.5]], "relaxed_in": "r²SCAN", "starting_structure": "a calculated one from the Alexandria database"}, "ground_state": {"method": "r²SCAN", "program": "dft", "energy_above_hull_meV_per_atom": 38, "magnetic_order": "antiferromagnetic", "kind_of_order_is_decided_in_this_method": false}, "notes_on_the_results": {"notes": ["At La1, La2 and In, a coarser mesh of k-points may change the gradient by up to a quarter, or by 0.04 × 10²¹ V/m² where it is small.", "The gradients are those of the magnetic state, whose order, uneven filling of the orbitals or slight distortion can give a site a gradient or an asymmetry that the structure's symmetry forbids. Where it makes a site's atoms differ, the largest is given. Vzz runs from +10.7 to +12.5 at La1 and from +8.97 to +9.51 at La2. An NQR line leaves out the hyperfine field of that order, which would split it.", "The remaining notes are on the crystal's structure and ground state.", "The magnetic order is undecided, since the lowest states are too close to rank with confidence.", "In its magnetic order, a distortion shifts atoms by up to 0.04 Å, which is averaged out in the structure that is given."]}, "run_times": {"this_property": ["r²SCAN single point with electric field gradients (18 atoms, 330 k-points, spin-polarised): 13 min on 16 vCPUs (Intel Xeon).", "r²SCAN single point with electric field gradients on a coarser k-mesh as a check (18 atoms, 180 k-points, spin-polarised): 3.8 min on 16 vCPUs (Intel Xeon).", "Together these used 4.5 vCPU-hours."]}}